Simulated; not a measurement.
{"formula": "Na3Y(CO3)3", "space_group": "Ama2", "property": "second-order optical susceptibility", "method": {"name": "r²SCAN perturbation theory to third order, for the electrons at low frequency with the ions held", "program": "The DFT code, with our own scripts for the figures over directions", "known_error": "In our tests on 17 crystals with gaps over 1.5 eV in r²SCAN, a main entry was typically 15% from the one measured with infrared light and at worst 3 times it, in NaNO₂, and small entries were far rougher."}, "notes": ["The response has local fields but no excitons, and keeps r²SCAN's own gap, which is about 5.7 eV on its k-mesh, though a mesh can miss the band edges.", "d is half of χ⁽²⁾, in Voigt's notation with x, y and z along a, b and c. Symmetry, and Kleinman's at low frequency, gives the entries that aren't listed, and all change sign in the inverted crystal.", "A powder's d is Kurtz and Perry's root mean square over orientations, which ignores phase matching. The largest d is a size, without its sign.", "Miller's ratio is the powder's d over the cube of the mean linear susceptibility.", "The remaining notes are on the crystal's structure and ground state.", "The gap in r²SCAN is typically 20 to 30% too narrow, by our tests."], "structure": {"cell": {"a": 9.85, "b": 10.883, "c": 7.03}, "sites": [["Na", "4a", 0, 0, 0], ["Na", "4b", 0.25, 0.0189, 0.3154], ["Na", "4b", 0.25, 0.2967, 0.4292], ["Y", "4b", 0.25, 0.2281, 0.9279], ["C", "4b", 0.25, 0.0129, 0.7019], ["C", "8c", 0.0016, 0.293, 0.7553], ["O", "4b", 0.25, 0.0116, 0.888], ["O", "4b", 0.25, 0.1183, 0.6208], ["O", "4b", 0.25, 0.4126, 0.1079], ["O", "8c", 0.0135, 0.191, 0.8434], ["O", "8c", 0.1099, 0.3586, 0.732], ["O", "8c", 0.1139, 0.1686, 0.1957]], "relaxed_in": "r²SCAN", "starting_structure": "a measured one from the Crystallography Open Database"}, "values": {"powder_d_pm_per_V": 0.75, "largest_d_with_pump_and_harmonic_polarised_alike_pm_per_V": 1.26, "light_polarised_for_that_d": "along c", "d_pm_per_V": {"d33": 1.26, "d31": -0.98, "d32": -0.26}, "refractive_indices_for_light_polarised": {"along a": 1.599, "along b": 1.592, "along c": 1.552}, "miller_ratio_pm_per_V": 0.221}, "ground_state": {"method": "r²SCAN", "program": "dft", "energy_above_hull_meV_per_atom": 0, "magnetic_order": "none"}, "run_times": {"this_property": ["r²SCAN DFPT Raman tensors and χ⁽²⁾ with their ground state (32 atoms, 18 k-points, further k-points of its own for the field's response): 39 s on 16 vCPUs (AMD EPYC)."]}}